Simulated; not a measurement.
{"formula": "LaSbTe", "space_group": "I4/mmm", "property": "optical response and colour of a metal", "method": {"name": "r²SCAN+rVV10", "program": "dft", "known_error": "In our tests on 21 metals, its reflectance near 633 nm missed the measured one by 4 percentage points in the median, but by 19 to 28 in copper, TiN and AuAl₂, and in an earlier test by 38 in VN."}, "notes": ["The spectrum is that of independent particles, without local fields or spin–orbit coupling. The free electrons' damping isn't calculated, but taken as 0.1 eV. The transitions between bands are smeared by 0.1 eV, and their lifetimes, which would smooth peaks and dips, are left out.", "A reflectance is a flat surface's at normal incidence, and the colour is that of its mirror reflection in daylight. They and ε are means over polarisations. The film is free-standing and has that mean ε, and the sunlight is AM1.5G. The sphere is far smaller than the wavelength, and a value for a range is a mean over photon energy. The dip is the lowest clear local minimum from 390 to 750 nm, and its place is only rough.", "r²SCAN+rVV10 misplaces the f levels of La, so the transitions from or to them are unreliable.", "The lowest plasmon is taken as the first energy at which ε₁ rises through zero with an ε₂ under 2, or under 5 if that zero is sharp. The strongest peak of energy loss can lie far higher. Over 8 eV ε₁ often grazes zero, so the plasmon can be many eV wide, and another zero could have counted. Its energy hasn't been tested against measurement."], "caution": "The crystal's structure or ground state is in some doubt; see the notes after the results.", "values": {"unscreened_plasma_energy_of_free_electrons_eV": 4.57, "least_unscreened_plasma_energy_over_polarisations_eV": 1.46, "polarisation_of_plasmon_and_onset": "across c", "lowest_plasmon_eV": 14.83, "interband_onset_eV": null, "reflectance_percent": {"450 nm": 35, "550 nm": 28, "633 nm": 29, "650 nm": 32}, "permittivity_at_633_nm": {"ε1": 3.9, "ε2": 4.2}, "dip_in_reflectance": {"wavelength_nm": 590, "reflectance_percent": 23}, "interband_ε2": {"0.5 eV": 4.0, "0.75 eV": 7.4, "1 eV": 12, "1.25 eV": 6.9, "1.5 eV": 5.6, "2 eV": 3.7, "3 eV": 10, "5 eV": 9.3}, "colour_CIELAB": {"L*": 60, "a*": -2, "b*": -9, "C*": 10}, "sunlight_absorbed_by_an_opaque_piece_percent": 53, "daylight_through_a_10_nm_film_percent": 57, "width_of_hyperbolic_range_eV": 1.07, "absorption_of_a_small_sphere_in_water_um2_per_um3": {"400 to 700 nm": 14, "700 to 1350 nm": 9.5}, "mean_interband_ε2_from_800_to_2500_nm": 7.7}, "structure": {"cell": {"a": 4.391, "c": 19.344}, "sites": [["La", "4e", 0, 0, 0.1389], ["Sb", "4c", 0, 0.5, 0], ["Te", "4e", 0, 0, 0.3128]], "relaxed_in": "r²SCAN+rVV10", "starting_structure": "a calculated one from the Alexandria database"}, "ground_state": {"method": "r²SCAN+rVV10", "program": "dft", "energy_above_hull_meV_per_atom": 13, "magnetic_order": "none"}, "notes_on_the_results": {"notes": ["The free electrons' plasma energy is 4.57 eV (5.5 across c and 1.5 along c). The plasmon is given for light polarised across c, where the crystal conducts best. That polarisation's ε₁ first rises through zero at 1.95 eV, but with an ε₂ of 4.2 that is too damped to count as a plasmon. With such a loss a zero counts only if its width is under a fifth of its energy, and this one's width is 0.53 eV. The lowest zero that is sharp, or has little loss, is the plasmon at 14.83 eV.", "Up to 8 eV, the mean ε₂ of the transitions between bands has local peaks of 14 at 0.9 eV and 14 at 3.7 eV. For light polarised across c, the ε₂ of the transitions between bands is already over 1 at 0.3 eV, the lowest energy that is looked at, so no onset is given. A clear window, in which it stays under 1 just above the plasmon, is looked for only where the plasmon lies under 5 eV.", "At 633 nm, depending on the polarisation, it reflects 28% across c and 31% along c, a contrast of 4 points by the unrounded values.", "Between 0.5 and 5 eV, a small sphere of it in water absorbs with its most prominent peak at 1.80 eV, where its cross-section for each volume is 26 μm² per μm³ and ε is −2.3 + 5.0i for the polarisation that absorbs most. By 5 eV that cross-section has risen further, to 51. The sphere's plasmon needs ε₁ near −3.5 and a small ε₂.", "From 0.48 eV to 1.55 eV the crystal is hyperbolic: ε₁ is negative for one polarisation and positive for another, and in both larger in size than ε₂. The loss matters least at 0.69 eV, where ε is −47 + 17i across c and 8.5 + 3.0i along c. Its lower end is set by the positive ε₁, and just beyond it ε is 4.1 + 4.5i along c. Its upper end is set by the negative ε₁, and just beyond it ε is −6.5 + 6.6i across c.", "The remaining notes are on the crystal's structure and ground state.", "The crystal lies 13 meV per atom above another structure of this formula, one from the Materials Project in space group P4/nmm."]}, "run_times": {"this_property": ["r²SCAN+rVV10 single point with independent-particle optics (6 atoms, 400 k-points, 200-point k-mesh for the optics, 118 bands, k·p interpolation between the k-points): 74 s on 4 vCPUs (Intel Xeon)."]}}